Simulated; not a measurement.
{"formula": "Pr2MoO6", "space_group": "I4_1/acd", "property": "electric field gradients and quadrupole couplings", "method": {"name": "r²SCAN", "program": "our DFT code", "known_error": "In our tests on 74 crystals, 83 quadrupole couplings of various elements lay typically 10% from the measured ones, and within 25% four times in five, though small ones can be far off."}, "notes": ["The gradients are for atoms at rest. Vzz is the tensor's principal value of largest size. A coupling is the size of eQVzz/h, for the isotope's tabulated quadrupole moment Q (Stone, IAEA, INDC(NDS)-0833, 2021). A site's number counts its element's sites in the structure's order.", "Any hyperfine field from the 4f moments of Pr is left out.", "The remaining notes are on the crystal's structure and ground state.", "Pr is calculated as trivalent, with its 4f electrons held in the core, so their moment and levels are left out. Its PAW file is pslibrary's, regenerated with an added f projector that was set by agreement with VASP.", "Pr's filled 4f level can really lie above the anions' bands, and narrow the gap greatly.", "The gap in r²SCAN is usually too narrow, unless a real 4f level lies inside it."], "structure": {"origin_choice": 2, "cell": {"a": 5.75, "c": 31.882}, "sites": [["Pr", "16d", 0, 0.25, 0.0383], ["Mo", "8a", 0, 0.25, 0.375], ["O", "16e", 0.2441, 0, 0.25], ["O", "32g", 0.1674, 0.0799, 0.8394]], "relaxed_in": "r²SCAN", "starting_structure": "a measured one from the Crystallography Open Database"}, "values": {"sites": {"Pr": {"Vzz_1e21_V_per_m2": null}, "Mo": {"Vzz_1e21_V_per_m2": -10.8, "asymmetry": 0.0, "isotope": "95Mo", "quadrupole_coupling_size_MHz": 5.76, "highest_NQR_line_MHz": 1.73}, "O1": {"Vzz_1e21_V_per_m2": 0.96, "asymmetry": 0.53, "Vzz_axis": "at 85° to its shortest bond (to Pr)", "isotope": "17O", "quadrupole_coupling_size_MHz": 0.595, "highest_NQR_line_MHz": 0.17}, "O2": {"Vzz_1e21_V_per_m2": -3.26, "asymmetry": 0.8, "Vzz_axis": "at 85° to its shortest bond (to Mo)", "isotope": "17O", "quadrupole_coupling_size_MHz": 2.02, "highest_NQR_line_MHz": 0.552}}}, "ground_state": {"method": "r²SCAN", "program": "our DFT code", "energy_above_hull_meV_per_atom": 0, "magnetic_order_without_4f_moments": "none"}, "notes_on_the_results": {"notes": ["In 10²¹ V/m², Vzz comes out as +6.83 (asymmetry 0.46) at Pr. That isn't given as a value, since the 4f electrons are frozen as a round shell, which leaves out their own gradient.", "By Löwdin's projections, O1's p orbital along the axis of Vzz holds 1.66 electrons, and the two across it 1.66 each on average; O2's p orbital along the axis of Vzz holds 1.68 electrons, and the two across it 1.58 each on average. These counts move charge from anions to cations, so they compare only between sites with like neighbours, and to about 0.03 electron. In our tests an imbalance of under 0.2 electron followed the gradient poorly.", "The remaining notes are on the crystal's structure and ground state.", "The crystal's relaxation began in space group I-4c2 with 36 atoms in the primitive cell, and ended within 0.03 Å of the higher symmetry of space group I4_1/acd."]}, "run_times": {"this_property": ["Our DFT code, r²SCAN single point with electric field gradients (36 atoms, 100 k-points): 16 s on 16 vCPUs (AMD EPYC).", "Our DFT code, r²SCAN single point (36 atoms, 100 k-points): 24 s on 16 vCPUs (AMD EPYC).", "Together these used 11 vCPU-minutes."]}}